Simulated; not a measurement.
{"formula": "Na2PtBr4", "space_group": "I4/mmm", "property": "refractive index and optical absorption", "method": {"name": "r²SCAN+rVV10 by independent particles, moved to HSE06's gap, without excitons, local fields, phonons or spin–orbit coupling", "program": "dft", "known_error": "In our tests on 54 crystals with direct gaps over 1.2 eV, it missed the refractive index measured below the gap by 3% on average, while Abbe numbers were about a quarter too high, and absorption near the edge was often only half the measured."}, "notes": ["If p, d or f levels of Pt form a band edge, spin–orbit coupling mixes them, which can brighten a weak or forbidden transition, though not one that parity forbids, and can shrink the spread between polarisations.", "The onsets share the error of HSE06's gap. In our tests on nine compounds of Pd, Pt or Ir without moments, none an oxide, fluoride or chloride, HSE06 missed the measured gap by 0.3 eV on average, either way.", "Coordinates of k are in the reciprocal axes of the conventional cell.", "The remaining notes are on the crystal's structure and ground state.", "In our tests on compounds of Rh, Ir, Pd, Pt or Au with oxygen or a halogen, the gap in r²SCAN+rVV10 was typically 30 to 50% narrower than HSE06's, which may itself be too wide.", "With spin–orbit coupling a gap in r²SCAN+rVV10 is usually too narrow, so it needn't be nearer the real one than the gap without."], "caution": "Some of these results are doubtful; see the notes after them.", "values": {"refractive_index_at_long_wavelengths": 1.91, "electronic_permittivity": 3.67, "refractive_index_at_589_nm": 1.97, "refractive_index_at_589_nm_by_polarisation": {"across c": 2.07, "along c": 1.76}, "birefringence_at_long_wavelengths": 0.274, "birefringence_at_589_nm": 0.312, "abbe_number": 21, "onset_of_direct_absorption_at_1_per_μm_eV": 3.39, "onset_above_band_gap_eV": 0.69, "onset_of_direct_absorption_at_10_per_μm_eV": 4.66, "direct_absorption_at_589_nm_per_μm": 0, "efficiency_of_an_ideal_solar_cell_0.5_μm_thick_by_direct_absorption_percent": 2.0}, "structure": {"cell": {"a": 7.079, "c": 7.687}, "sites": [["Na", "4d", 0, 0.5, 0.25], ["Pt", "2a", 0, 0, 0], ["Br", "8h", 0.2435, 0.2435, 0]], "relaxed_in": "r²SCAN+rVV10", "starting_structure": "a calculated one from the Alexandria database"}, "ground_state": {"method": "r²SCAN+rVV10", "program": "dft", "energy_above_hull_meV_per_atom": 77, "magnetic_order": "none"}, "notes_on_the_results": {"notes": ["Every transition is moved up by 1.04 eV, which makes the least direct gap 2.78 eV, as in HSE06. The band gap in HSE06 is 2.70 eV, and without phonons nothing is absorbed between the two.", "The transition across r²SCAN+rVV10's least direct gap, at the zone-boundary point k = (0.5, 0.5, 0), is forbidden or nearly so: its Kane energy 2|p|²/m is under 0.01 eV. The first transition at that point whose mean Kane energy is 1 eV or more lies 2.55 eV higher.", "Direct absorption that is under 1 per μm, but can still matter in a thick piece, begins at the least direct gap of 2.78 eV.", "Some polarisation reaches 1 per μm at 3.34 eV, and at 3.55 eV all of them do, a spread of 0.21 eV. By axis, it is first reached at 3.55 eV across c and 3.34 eV along c.", "Up to 10 eV, the mean ε₂, smoothed by 0.1 eV, has peaks of 2.9 at 5.1 eV, 3.8 at 6.2 eV and 4.1 at 7.2 eV.", "Sunlight (AM1.5G) offers 4.0 mA/cm² above the band gap of 2.70 eV, of which a film 500 nm thick on a mirror, with no reflection at its front, absorbs 0.9 by direct transitions. With only the radiative loss of a perfect absorber with that gap, a film's efficiency would be 2.0%.", "Spin–orbit coupling, which is left out, narrows the least direct gap by 0.13 eV, and may move the onsets by as much. The Abbe number would be lower, with the edge so near to blue light."]}, "run_times": {"this_property": ["HSE06 single point with band energies (7 atoms, 75 k-points, bands at 5 k-points): 12 s on 16 vCPUs (Intel Xeon).", "r²SCAN+rVV10 single point with independent-particle optics (7 atoms, 5×5×5 k-mesh, 72 bands, k·p interpolation between the k-points): 23 s on 4 vCPUs (AMD EPYC).", "r²SCAN+rVV10 single point with independent-particle optics (7 atoms, 5×5×5 k-mesh, 1 k-point for the optics, 19 empty bands): 11 s on 4 vCPUs (AMD EPYC).", "Together these used 5.5 vCPU-minutes."]}}